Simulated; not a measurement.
{"formula": "Ca2NiP", "space_group": "Amm2", "property": "orbital make-up of the electronic states", "method": {"name": "r²SCAN, with Löwdin's projections of the states", "program": "our DFT code", "known_error": "In our tests on 61 crystals, our DFT code and VASP agreed within 0.05 eV on a centre and 1 point on a share nine times in ten, but another choice of orbitals often changes a share by 10 to 60% of itself, and typically moves a centre by 0.1 eV, or by 0.3 for an early metal's d and 0.7 for a metal's p."}, "notes": ["Our DFT code projects the states on free atoms' orbitals, made orthogonal by Löwdin's method, and our own script averages over energy, so counts and shares are approximate.", "A shell's centre is the mean energy of the middle 80% of its filled states, over all its element's atoms, and its marks are the means around their 10% and 90% points. Its count includes its share of the bonds, so a formally empty shell has one too.", "Energies are from the Fermi level, and states are counted down to −12 eV, or −17 for P 3p. A shell may have gaps between its marks, so its centre is a mean and needn't be a level. Weight in a distant band can pull a mark far out, and the centre too.", "Densities of states are of both spins, and are converged to about 5%, except beside narrow peaks and in dips. Those at the Fermi level are averaged over about 0.1 eV, so beside a steep edge they take in its tail.", "The rest of the states lies in shells that aren't named, such as most elements' outer s, or in no orbital, as between the atoms. Most metals' empty p shells aren't projected on, so their neighbours' counts and shares take in part of that weight.", "The empty d shell of Ca is projected on for the shares, and not for the counts.", "The d shell of Ca is wide enough to take in part of the neighbours' states, so its weight at the Fermi level can be too high."], "caution": "The crystal's structure or ground state is in some doubt; see the notes after the results.", "values": {"filled_shells": {"Ni 3d": {"electrons_per_atom": 9.1, "centre_eV": -1.79, "lower_mark_eV": -3.2, "upper_mark_eV": -1.0}, "P 3p": {"electrons_per_atom": 4.6, "centre_eV": -3.59, "lower_mark_eV": -5.0, "upper_mark_eV": -1.1}}, "states_at_the_fermi_level_per_eV_per_atom": 0.62, "mean_states_per_eV_per_atom_in_ranges_from_the_fermi_level": {"−1.5 to 0 eV": 0.66, "−0.3 to 0 eV": 0.47, "0 to 0.3 eV": 0.69, "0 to 1.5 eV": 0.59}, "shares_at_the_fermi_level_percent": {"Ca 3d": 39, "Ni 3d": 18, "P 3p": 12, "the rest": 31}, "states_at_the_fermi_level_per_eV_per_atom_of_its_element": {"Ca 3d": 0.48, "Ni 3d": 0.44, "P 3p": 0.3}}, "structure": {"cell": {"a": 4.1, "b": 4.307, "c": 9.818}, "sites": [["Ca", "2a", 0, 0, 0], ["Ca", "2b", 0.5, 0, 0.2885], ["Ni", "2a", 0, 0, 0.6845], ["P", "2b", 0.5, 0, 0.5951]], "relaxed_in": "r²SCAN", "starting_structure": "a calculated one from the Alexandria database"}, "ground_state": {"method": "r²SCAN", "program": "our DFT code", "energy_above_hull_meV_per_atom": 125, "magnetic_order": "ferromagnetic", "kind_of_order_is_decided_in_this_method": false}, "notes_on_the_results": {"notes": ["Within 1.5 eV of the Fermi level the density of states, per eV and atom and averaged over about 0.1 eV, is highest (1.75) at the lower end of that range. Within 1.5 eV of the Fermi level it is lowest (0.38) at −0.35 eV.", "The remaining notes are on the crystal's structure and ground state.", "The magnetic order is undecided, since no order with opposed spins was tried. DFT often gives a metal weak moments that the real one lacks, so this one's may not be real."]}, "run_times": {"this_property": ["Our DFT code, r²SCAN single point with density of states, 2 runs (4 atoms, 9×9×9 k-mesh, 4,624-point k-mesh for the density of states, spin-polarised): 30 to 39 s each on 16 vCPUs (AMD EPYC).", "Of these, the runs added for the analysis of the shells (methods run: r²SCAN) used 8.0 vCPU-minutes.", "Of these, the runs added for the analysis of the Fermi level (methods run: r²SCAN) used 10 vCPU-minutes.", "A calculation may also rest on runs that weren't added for it."]}}